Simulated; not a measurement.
{"formula": "Ga2Al", "space_group": "C2/m", "property": "optical response and colour of a metal", "method": {"name": "r²SCAN", "program": "dft", "known_error": "In our tests on 21 metals, its reflectance near 633 nm missed the measured one by 4 percentage points in the median, but by 19 to 28 in copper, TiN and AuAl₂, and in an earlier test by 38 in VN."}, "notes": ["The spectrum is that of independent particles, without local fields or spin–orbit coupling. The free electrons' damping isn't calculated, but taken as 0.1 eV. The transitions between bands are smeared by 0.1 eV, and their lifetimes, which would smooth peaks and dips, are left out.", "A reflectance is a flat surface's at normal incidence, and the colour is that of its mirror reflection in daylight. They and ε are means over polarisations. The film is free-standing and has that mean ε, and the sunlight is AM1.5G. The sphere is far smaller than the wavelength, and a value for a range is a mean over photon energy. The dip is the lowest clear local minimum from 390 to 750 nm, and its place is only rough.", "The lowest plasmon is taken as the first energy at which ε₁ rises through zero with an ε₂ under 2, or under 5 if that zero is sharp. The strongest peak of energy loss can lie far higher. Over 8 eV ε₁ often grazes zero, so the plasmon can be many eV wide, and another zero could have counted. Its energy hasn't been tested against measurement."], "values": {"unscreened_plasma_energy_of_free_electrons_eV": 10.77, "polarisation_of_plasmon_and_onset": "none, as they are those of the mean ε", "lowest_plasmon_eV": 14.43, "interband_onset_eV": null, "reflectance_percent": {"450 nm": 89, "550 nm": 84, "633 nm": 85, "650 nm": 86}, "permittivity_at_633_nm": {"ε1": -42, "ε2": 30}, "dip_in_reflectance": {"wavelength_nm": 580, "reflectance_percent": 81}, "interband_ε2": {"0.5 eV": 72, "0.75 eV": 63, "1 eV": 83, "1.25 eV": 72, "1.5 eV": 46, "2 eV": 28, "3 eV": 8.6, "5 eV": 1.7}, "plasmonic_quality_−ε1/ε2_at_633_nm": 1.4, "colour_CIELAB": {"L*": 94, "a*": 0, "b*": -3, "C*": 3}, "sunlight_absorbed_by_an_opaque_piece_percent": 13, "daylight_through_a_10_nm_film_percent": 7, "width_of_hyperbolic_range_eV": 0.0, "absorption_of_a_small_sphere_in_water_um2_per_um3": {"400 to 700 nm": 3.3, "700 to 1350 nm": 1.1}, "mean_interband_ε2_from_800_to_2500_nm": 68}, "structure": {"cell": {"a": 5.046, "b": 2.884, "c": 7.233, "beta": 103.51}, "sites": [["Ga", "4i", 0.4381, 0, 0.3158], ["Al", "2a", 0, 0, 0]], "relaxed_in": "r²SCAN", "starting_structure": "a calculated one from the Alexandria database"}, "ground_state": {"method": "r²SCAN", "program": "dft", "energy_above_hull_meV_per_atom": 65, "magnetic_order": "none"}, "notes_on_the_results": {"notes": ["With the transitions between bands, the lowest plasmon lies at 14.43 eV, where the mean ε₁ rises through zero and ε₂, with the free electrons' part, is 0.06.", "Up to 8 eV, the mean ε₂ of the transitions between bands has a local peak of 82 at 1.1 eV. It is already over 1 at 0.3 eV, the lowest energy that is looked at, so no onset is given. A clear window, in which it stays under 1 just above the plasmon, is looked for only where the plasmon lies under 5 eV.", "At 633 nm, depending on the polarisation, the reflectance runs from 83 to 86%, a contrast of 3 points.", "Between 0.5 and 5 eV, a small sphere of it in water absorbs with its most prominent peak at 2.10 eV, where its cross-section for each volume is 3.5 μm² per μm³ and ε is −33 + 38i for the polarisation that absorbs most. By 5 eV that cross-section has risen further, to 25. The sphere's plasmon needs ε₁ near −3.5 and a small ε₂.", "The remaining notes are on the crystal's structure and ground state.", "The crystal's structure is within 0.1 Å of space group R-3m."]}, "run_times": {"this_property": ["r²SCAN single point with independent-particle optics (3 atoms, 1,280 k-points, 640-point k-mesh for the optics, 33 bands, k·p interpolation between the k-points): 71 s on 4 vCPUs (AMD EPYC)."]}}